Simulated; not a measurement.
{"formula": "LiH", "space_group": "Fm-3m", "property": "the gap in a hybrid whose share of exact exchange follows the crystal's screening", "method": {"name": "a dielectric-dependent hybrid, starting from the crystal as relaxed in r²SCAN", "program": "dft", "run_in": "DD-r²SCANH", "in_general": "DD-r²SCANH is r²SCAN with a share 1/ε∞ of exact exchange at every range. Elements beyond Ni bring spin–orbit coupling, except beside some lanthanides. Zero-point motion, narrowing wide gaps by up to 1 eV, is omitted. Allowing for both, over 39 solids (Riemelmoser et al., 2026, Nat. Commun. 17, 8323) its mean error was 0.1 eV for gaps under 4.5 eV and 0.4 above. HSE06 rivals it only below 2 eV. The DFT code gives the permittivity and the levels, and our own scripts find the band edges among them.", "caveats": ["This hybrid has no fitted number, but its authors chose r²SCAN as its base by agreement with measured band gaps, and this crystal may have been among those compared."]}, "notes": ["The DFT code calculated the crystal as relaxed in r²SCAN, with no atom moved, in the dielectric-dependent hybrid DD-r²SCANH, which here is r²SCAN with 25.7% exact exchange at every range.", "That share is the inverse of the electronic permittivity, which by perturbation theory in r²SCAN is 3.89."], "values": {"band_gap_by_DD-r²SCANH_in_eV": 5.13, "excess_of_the_least_direct_gap_over_the_band_gap_by_DD-r²SCANH_in_eV": 0, "electronic_permittivity_by_r²SCAN": 3.89}, "structure": {"cell": {"a": 4.006}, "sites": [["Li", "4a", 0, 0, 0], ["H", "4b", 0.5, 0.5, 0.5]], "relaxed_in": "r²SCAN", "starting_structure": "a measured one, of the deuterated compound, from the Crystallography Open Database"}, "notes_on_the_results": {"notes": ["Band gap in DD-r²SCANH, without spin–orbit coupling: 5.13 eV, direct, at X."]}, "run_times": {"this_calculation": ["r²SCAN DFPT permittivity and Born charges with their ground state (2 atoms, 8×8×8 k-mesh, 10×10×10 k-mesh for the field's response in a reduced basis): 4 s on 4 vCPUs (Intel Xeon).", "r²SCAN-based global hybrid single point with band energies (2 atoms, 7×7×7 k-mesh, bands at 2 k-points): 2 s on 16 vCPUs (AMD EPYC).", "Together these used 48 vCPU-seconds."]}}